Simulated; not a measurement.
{"formula": "TiTe", "space_group": "Pnma", "property": "altermagnetism and spin splitting", "method": {"name": "r²SCAN", "program": "dft", "known_error": "Its classing of a given order agreed with a second analysis for all 137 antiferromagnets in our tests, so it is as sure as the calculated order and structure."}, "notes": ["In the calculated order, spins are opposed in all of the Ti–Ti pairs at 3.35 Å and in none at 3.47 Å. The real crystal's pattern can be another.", "The values leave out spin–orbit coupling.", "The remaining notes are on the crystal's structure and ground state.", "r²SCAN can give a metal moments that are too large, or that the real one lacks, and can choose the wrong order."], "values": {"is_altermagnet": false, "largest_spin_moment_within_a_sphere_μB": 1.07, "best_other_order_less_best_altermagnet_meV_per_magnetic_atom": -78}, "structure": {"cell": {"a": 6.81, "b": 3.855, "c": 6.85}, "sites": [["Ti", "4c", 0.0069, 0.25, 0.2], ["Te", "4c", 0.2167, 0.25, 0.581]], "relaxed_in": "r²SCAN", "starting_structure": "a calculated one from the Open Quantum Materials Database"}, "ground_state": {"method": "r²SCAN", "program": "dft", "energy_above_hull_meV_per_atom": 42, "magnetic_order": "antiferromagnetic"}, "notes_on_the_results": {"notes": ["It isn't an altermagnet, since an inversion takes one spin's atoms to the other's, which makes the two spins' bands the same at every k-point. Of the orders that were searched, the best altermagnet lies 78 meV per Ti higher. That compares the best order of each sort on the structure and k-points of the search's rougher runs, and so leaves out what each gains by relaxing."]}}